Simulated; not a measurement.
{"formula": "Mg6PdAg3", "space_group": "P2_1/m", "property": "plasma frequency and Fermi velocity", "method": {"name": "r²SCAN", "program": "The DFT code and BoltzTraP2 26.3.1", "known_error": "In our tests on 28 metals, its plasma frequencies missed the measured ones by 13% in the median and were mostly too high, most of all in the magnets Fe and FeSn, at 1.7 and 2.6 times the measured."}, "caution": "Some of these results are doubtful; see the notes after them.", "structure": {"cell": {"a": 8.146, "b": 4.646, "c": 9.939, "beta": 105.08}, "sites": [["Mg", "2e", 0.0381, 0.25, 0.4038], ["Mg", "2e", 0.2677, 0.25, 0.9952], ["Mg", "2e", 0.3518, 0.25, 0.2997], ["Mg", "2e", 0.4332, 0.25, 0.6084], ["Mg", "2e", 0.647, 0.25, 0.1826], ["Mg", "2e", 0.8569, 0.25, 0.8138], ["Pd", "2e", 0.5556, 0.25, 0.8882], ["Ag", "2e", 0.1444, 0.25, 0.7045], ["Ag", "2e", 0.7412, 0.25, 0.5103], ["Ag", "2e", 0.9555, 0.25, 0.1046]], "relaxed_in": "r²SCAN", "starting_structure": "a calculated one from the Alexandria database"}, "values": {"plasma_frequency_eV": null, "rms_fermi_velocity_1e5_m_per_s": null, "resistivity_times_mean_free_path_1e-16_ohm_m2": null}, "ground_state": {"method": "r²SCAN", "program": "dft", "energy_above_hull_meV_per_atom": 23, "magnetic_order": "none"}, "notes_on_the_results": {"notes": ["The sums over the Fermi surface are at 300 K, without spin–orbit coupling. The plasma frequency is Drude's, unscreened. All electrons are taken to have one mean free path λ, which isn't calculated. Correlations that make electrons heavier are left out. The figures below failed a check, so they are only a guide, and aren't given as values.", "The plasma frequency is 7.10 eV along b, 6.67 at 12° from the normal to the bc plane and 6.27 at 12° from c, with a root mean square of 6.69. The root-mean-square velocity is 10.3 × 10⁵ m/s. On their own k-mesh, these sums have 0.29 states per eV and atom at the Fermi level.", "The resistivity times λ is 10.7 × 10⁻¹⁶ Ω m² along b, 12.1 at 9° from the normal to the bc plane and 13.3 at 9° from c, with a harmonic mean of 11.9.", "These figures fail our check of the slopes at some points, where the interpolated ones are about 6% too shallow."]}, "run_times": {"this_property": ["r²SCAN single point with band energies, 28 runs (20 atoms, 120 k-points): from 21 s (bands at 63 k-points) to 3.6 min (bands at 644 k-points) on 16 vCPUs, summing to 29 min.", "BoltzTraP2, band interpolation and Boltzmann transport, 4 runs (20 atoms, 10 bands): from 8 s (63 irreducible k-points) to 23 s (1,199 irreducible k-points) on 4 vCPUs (AMD EPYC), summing to 54 s.", "BoltzTraP2, band interpolation and Boltzmann transport, 2 runs (20 atoms, 10 bands): 35 s (3,219 irreducible k-points) and 8.1 min (9,160 irreducible k-points) on 32 vCPUs (AMD EPYC).", "Together these used 12 vCPU-hours."]}}